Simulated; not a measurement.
{"formula": "AgBiS2", "space_group": "R-3m", "property": "band gap", "method": {"name": "HSE06, without phonons or spin–orbit coupling, but for the values that name the coupling", "program": "dft", "known_error": "In our tests on 56 compounds of Tl, Pb or Bi, HSE06 without spin–orbit coupling missed the measured gap by 0.5 eV on average, and was usually too wide."}, "notes": ["HSE06's band edges were sought on its k-mesh, at points where the ground state's bands lie at or near their edges, and where its own levels pointed to a narrower gap. So a place that symmetry doesn't fix is usually taken from those bands, and is only rough.", "The change that spin–orbit coupling makes to the gap is from HSE06 made self-consistent with it.", "In our tests on 16 gaps under 4 eV, HSE06 with the coupling was 0.2 eV narrower than measured on average, and it can be 1 eV narrower in an ionic crystal.", "Coordinates of k are in the reciprocal axes of the conventional cell.", "The remaining notes are on the crystal's structure and ground state.", "A crystal with this formula and space group has been made, but this one began from another, predicted structure, and needn't have the same arrangement of atoms."], "values": {"band_gap_eV": 1.92, "gap_type": "indirect", "valence_top_at": "near k = (0.29, 0.29, 1.5)", "conduction_bottom_at": "Γ", "least_direct_gap_eV": 2.68, "least_direct_gap_at": "near k = (0.25, 0, 0.5)", "band_gap_with_spin_orbit_eV": 1.31, "least_direct_gap_with_spin_orbit_eV": 2.25}, "measured": ["Measured on AgBiS2 (phase not stated): band gap 0.9 eV (reflectivity).", "Measured on AgBiS2 (alloy, Fm-3m): band gap 0.98 eV (295 K, UV-Vis-NIR absorption).", "Measured on AgBiS2 (cubic distorted rocksalt, Fm-3m): optical gap 0.9 eV (bulk)."], "structure": {"cell": {"a": 4.104, "c": 23.031}, "sites": [["Ag", "3a", 0, 0, 0], ["Bi", "3b", 0, 0, 0.5], ["S", "6c", 0, 0, 0.1012]], "relaxed_in": "r²SCAN+rVV10", "starting_structure": "a calculated one from the Alexandria database"}, "ground_state": {"method": "r²SCAN+rVV10", "program": "dft", "energy_above_hull_meV_per_atom": 101, "band_gap_eV": 1.51, "band_gap_with_spin_orbit_eV": 0.95, "magnetic_order": "none"}, "notes_on_the_results": {"notes": ["The remaining notes are on the crystal's structure and ground state.", "The crystal lies 101 meV per atom above another structure of this formula, one from our own calculations in space group P3_121."]}, "run_times": {"this_property": ["HSE06 single point with band energies, 2 runs (4 atoms): 8 s (32 k-points, bands at 2 k-points) and 13 s (100 k-points, bands at 5 k-points) on 16 vCPUs (AMD EPYC).", "HSE06+SOC single point with band energies (4 atoms, 32 k-points, bands at 2 k-points): 32 s on 16 vCPUs (AMD EPYC).", "Together these used 14 vCPU-minutes."]}}